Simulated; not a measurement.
{"formula": "Sr2MoO5", "space_group": "P1", "property": "Seebeck coefficient against doping and temperature", "of": {"carriers": "electrons"}, "method": {"name": "Boltzmann equation at a constant relaxation time, on r²SCAN's bands with spin–orbit coupling", "program": "The DFT code and BoltzTraP2 26.3.1", "known_error": "In our only tests with gaps over 1 eV in r²SCAN, on three oxides and TiCoSb, whose gaps reach 2.2 eV, it fell short of all 14 measured coefficients, typically by a third. Our checks add no k-points between the lines that a note describes, so a value can occasionally be off by several times what they show, above all where many bands cross near an edge, as in a supercell."}, "notes": ["Each mass is that of one parabolic band with as many electrons and the same conductivity or Seebeck coefficient.", "While one sign of carrier conducts, the coefficient depends on how the relaxation time changes with energy, and not on its length. The second set of values has scattering in proportion to the density of states, which in doped crystals missed measurements by more, nearly always falling short, and sometimes had the wrong sign.", "Doping only moves the Fermi level in the static crystal's bands, which is crude at 10²¹ per cm³. Phonon drag and polarons are left out, and whether the crystal can be so doped or so heated isn't calculated.", "The remaining notes are on the crystal's structure and ground state.", "The gap in r²SCAN is typically 20 to 30% too narrow, by our tests."], "caution": "Some of these results are doubtful; see the notes after them.", "values": {"net_doping_per_cm3": [1e+18, 1e+19, 1e+20, 1e+21], "seebeck_coefficient_microvolt_per_K": {"300 K": [-712, -514, -316, -130], "600 K": [-782, -584, -386, -192], "900 K": [-822, -624, -426, -229]}, "seebeck_coefficient_with_scattering_by_density_of_states_microvolt_per_K": {"300 K": [-683, -485, -289, -113], "600 K": [-762, -564, -366, -174], "900 K": [-801, -603, -405, -209]}, "seebeck_coefficient_by_axis_microvolt_per_K": {"best conducting": {"300 K": [-720, -521, -324, -135], "600 K": [-788, -590, -391, -196], "900 K": [-827, -628, -430, -233]}, "second": {"300 K": [-663, -465, -266, -70], "600 K": [-715, -516, -318, -117], "900 K": [-745, -546, -348, -147]}, "third": {"300 K": [-667, -469, -272, -106], "600 K": [-750, -552, -355, -165], "900 K": [-788, -590, -392, -196]}}, "conductivity_over_relaxation_time_1e18_per_ohm_m_s": {"300 K": [0.0059, 0.059, 0.59, 5.4], "600 K": [0.0052, 0.052, 0.52, 4.9], "900 K": [0.0047, 0.047, 0.47, 4.5]}, "conductivity_over_relaxation_time_by_axis_1e18_per_ohm_m_s": {"best conducting": {"300 K": [0.015, 0.15, 1.5, 15], "600 K": [0.014, 0.14, 1.4, 14], "900 K": [0.013, 0.13, 1.3, 13]}, "second": {"300 K": [0.0017, 0.017, 0.17, 1.1], "600 K": [0.00095, 0.0095, 0.092, 0.71], "900 K": [0.00061, 0.0061, 0.06, 0.49]}, "third": {"300 K": [0.00064, 0.0064, 0.061, 0.42], "600 K": [0.00042, 0.0041, 0.041, 0.35], "900 K": [0.00032, 0.0032, 0.032, 0.29]}}, "fermi_level_above_the_conduction_band_bottom_eV": {"300 K": [-0.15, -0.1, -0.03, 0.05], "600 K": [-0.36, -0.24, -0.12, 0.02], "900 K": [-0.58, -0.4, -0.22, -0.03]}, "conductivity_mass_in_electron_masses": {"300 K": [4.7, 4.7, 4.8, 5.2], "600 K": [5.4, 5.4, 5.5, 5.7], "900 K": [6.0, 6.0, 6.0, 6.2]}, "seebeck_mass_in_electron_masses": {"300 K": [5.4, 5.4, 5.4, 5.0], "600 K": [4.7, 4.7, 4.7, 4.5], "900 K": [4.3, 4.3, 4.2, 4.1]}, "highest_power_factor_over_relaxation_time_1e10_W_per_m_K2_s": {"300 K": 9.6, "600 K": 18, "900 K": 24}, "doping_at_that_power_factor_per_cm3": {"300 K": 6e+20, "600 K": 1e+21, "900 K": 1e+21}, "seebeck_coefficient_at_that_power_factor_microvolt_per_K": {"300 K": -165, "600 K": -192, "900 K": -229}, "gap_of_these_bands_eV": 2.16}, "structure": {"cell": {"a": 4.094, "b": 11.025, "c": 11.653, "alpha": 90.01, "beta": 90.03, "gamma": 90.13}, "sites": [["Sr", "1a", 0, 0, 0], ["Sr", "1a", 0.0018, 0.4998, 0.9296], ["Sr", "1a", 0.0087, 0.0083, 0.6485], ["Sr", "1a", 0.4815, 0.2941, 0.5], ["Sr", "1a", 0.4857, 0.2852, 0.1486], ["Sr", "1a", 0.4863, 0.7937, 0.43], ["Sr", "1a", 0.4991, 0.7855, 0.7813], ["Sr", "1a", 0.9906, 0.5084, 0.2809], ["Mo", "1a", 0.4266, 0.7272, 0.0953], ["Mo", "1a", 0.5748, 0.2271, 0.8344], ["Mo", "1a", 0.9138, 0.0664, 0.3347], ["Mo", "1a", 0.9155, 0.5668, 0.5953], ["O", "1a", 0.001, 0.8996, 0.8266], ["O", "1a", 0.0043, 0.2211, 0.8363], ["O", "1a", 0.4843, 0.0722, 0.3364], ["O", "1a", 0.486, 0.5731, 0.5936], ["O", "1a", 0.4944, 0.3943, 0.3265], ["O", "1a", 0.4941, 0.1672, 0.6947], ["O", "1a", 0.4956, 0.1366, 0.9606], ["O", "1a", 0.5008, 0.8846, 0.0755], ["O", "1a", 0.5019, 0.3845, 0.8539], ["O", "1a", 0.5049, 0.6365, 0.9692], ["O", "1a", 0.5056, 0.6674, 0.235], ["O", "1a", 0.507, 0.8942, 0.6032], ["O", "1a", 0.9861, 0.4092, 0.5759], ["O", "1a", 0.9912, 0.3993, 0.1029], ["O", "1a", 0.9888, 0.9092, 0.3545], ["O", "1a", 0.9917, 0.1572, 0.4608], ["O", "1a", 0.9939, 0.6569, 0.4688], ["O", "1a", 0.9969, 0.7211, 0.0933], ["O", "1a", 0.9951, 0.1265, 0.1951], ["O", "1a", 0.9984, 0.6268, 0.7348]], "relaxed_in": "r²SCAN", "starting_structure": "a calculated one from the Alexandria database"}, "ground_state": {"method": "r²SCAN", "program": "dft", "energy_above_hull_meV_per_atom": 69, "magnetic_order": "none"}, "notes_on_the_results": {"notes": ["The bands have a gap of 2.16 eV, against a gap of 2.17 eV without spin–orbit coupling.", "Within 0.3 eV of their bottom, the conduction bands have minima at Γ (one valley), at the zone-boundary point k = (0, 0, 0.5) (one valley, 0.02 eV higher), at the zone-boundary point k = (0, 0.5, −0.5) (one valley, 0.06 eV higher), at the zone-boundary point k = (0, 0.5, −0.5) (one valley, 0.09 eV higher) and further off at other points. Here k is in the reciprocal axes of the conventional cell. Valleys with a barrier of under 15 meV between them count as one. Where two bands cross, the interpolation can make the crossing look like a valley.", "The sums count the calculated bands' states within 1.2 eV of the band edges, with BoltzTraP2's limit on the Fermi function's argument (fd._FD_XMAX) set to 60. For the second set, our script finds the mean squared velocity at each energy in bins of 0.005 meV, on up to eight randomly shifted k-meshes.", "BoltzTraP2 interpolated the bands from 484 k-points that symmetry leaves distinct, and misses further points near the edges by about 1 meV. The crystal's lattice planes lie up to 11.7 Å apart, so each k-point near a band edge was put on a line of 16 across the zone, at right angles to those planes. As a check, the sums were repeated with lines of half as many, and with a Fourier series that is smoother from one line to the next, each time with other random shifts. That changes the given tables of Seebeck coefficients and conductivities by 2% or less, with a coefficient's size taken as at least 86 μV/K and at most 500.", "The values without an axis are for grains of all orientations side by side. In so low a symmetry the axes are the conductivity's principal ones, which are found anew at each doping and temperature. It can conduct under 5% as well along the second and along the third as it does at best, so the coefficient there is of little use.", "The highest power factor is sought among the dopings of 10¹⁷ to 10²¹ per cm³ that give the coefficient the carriers' own sign, and leave the Fermi level within 0.5 eV of the gap. At 600 and 900 K it is still rising at one of those limits."]}, "run_times": {"this_property": ["r²SCAN+SOC single point with band energies, 2 runs (32 atoms, 16 k-points): 58 s (bands at 42 k-points) and 3.2 min (bands at 71 k-points) on 16 vCPUs.", "r²SCAN+SOC single point with band energies, 3 runs (32 atoms, 16 k-points, bands at 139 k-points): 7.7 to 33 min each on 16 vCPUs (Intel Xeon), summing to 51 min.", "BoltzTraP2, band interpolation and Boltzmann transport, 3 runs (32 atoms, 40 bands): from 22 s (244 irreducible k-points) to 40 s (484 irreducible k-points) on 4 vCPUs (AMD EPYC), summing to 91 s.", "BoltzTraP2, band interpolation and search for valleys (32 atoms, 40 bands, 73 irreducible k-points): 4 s on 4 vCPUs (AMD EPYC).", "Together these used 15 vCPU-hours."]}}